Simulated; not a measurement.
{"formula": "Cu2HgSnSeS3", "space_group": "Cm", "property": "point defect", "of": {"defect": "Sb on Sn's site"}, "method": {"name": "r²SCAN supercell at one k-point, searched from several starting structures in PBEsol, corrected for its size, and set against HSE06's band edges", "program": "VASP 6.6.1, with our DFT code for the band edges and the permittivity, and pydefect 0.10.1 for the correction", "known_error": "Twenty donors' levels were 0.15 eV from measured ones on average, but the seven deeper than 0.1 eV were 0.4 off and the worst 1.4; formation energies were 0.5 eV off for Schottky and Frenkel pairs, nearly all in halides, and a like calculation of neutral oxygen vacancies was 0.8 eV off; those tests had no host whose gap r²SCAN closes."}, "notes": ["Charges from +1 to −1 were calculated, in a supercell of 48 atoms whose images lie 10.5 Å apart. There, at one mean-value k-point, away from Γ, VASP relaxed eleven defect structures with PBEsol, and then, with r²SCAN, the best at each charge that the defect held. A relaxation stops, often at its first step in the second functional, once it is predicted to gain under 4 meV more in the first or 8 meV in the second, and that gain is counted. One that runs out of steps may have up to 50 meV left. The size correction (after Kumagai and Oba) uses a static permittivity of 14.2 to 17.0 by axis, from our DFT code's perturbation theory with r²SCAN. That functional gives this crystal next to no gap, so the permittivity is a rough one, from a coarse k-mesh that avoids the points of high symmetry.", "Only the nearest neighbours are listed, so longer bonds may be left out.", "The remaining notes are on the crystal's structure and ground state.", "r²SCAN puts Cu's and Ag's filled d levels too high, so such a compound's gap is typically 0.6 to 1.1 eV too narrow, and can close."], "caution": "Some of these results are doubtful; see the notes after them.", "values": {"host_band_gap_eV": 0.62, "stable_charges": [1, 0], "further_charges_may_be_stable": true, "transition_levels": [{"charges": "+1/0", "above_valence_band_eV": null, "below_conduction_band_eV": null}], "formation_energy_with_fermi_level_at_valence_band_top_eV": {"+1": 0.21, "0": null}, "formation_energy_with_fermi_level_in_mid_gap_eV": 0.52, "growth_for_these_energies": {"favours_the_defect": "most", "chemical_potentials_from_elements_at_0_K_eV": {"Sb": 0.0, "Sn": -0.47}, "in_equilibrium_with": ["the phases into which the crystal would decompose, in its place", "elemental Sb", "solid SnS from the Materials Project", "solid Sb₂S₃ from the Materials Project"]}}, "structure": {"cell": {"a": 7.993, "b": 7.996, "c": 6.811, "beta": 125.59}, "sites": [["Cu", "4b", 0, 0.2354, 0], ["Hg", "2a", 0.4927, 0, 0.4815], ["Sn", "2a", 0.9855, 0, 0.4834], ["Se", "2a", 0.3779, 0, 0.7762], ["S", "2a", 0.8892, 0, 0.7654], ["S", "4b", 0.351, 0.2607, 0.2053]], "relaxed_in": "r²SCAN", "starting_structure": "a calculated one from the Open Quantum Materials Database"}, "ground_state": {"method": "r²SCAN", "program": "our DFT code", "energy_above_hull_meV_per_atom": 26, "magnetic_order": "none"}, "notes_on_the_results": {"notes": ["Aligned by the mean electrostatic potential, HSE06's valence-band top lies 0.58 eV below r²SCAN's, and its conduction-band bottom 0.01 eV above r²SCAN's, whose gap is 0.04 eV with the supercell's settings. Since its bands meet or nearly do, r²SCAN's edges needn't be the same states as HSE06's, so whatever rests on them is rough. Spin–orbit coupling is left out, and may narrow that gap by up to a few tenths of an eV. Unless it is said below, a deep level stays put while those edges move, so its depth changes by that edge's shift.", "The level (+1/0) isn't settled: at a charge of 0, not every starting structure settled in the search for a distortion that traps its electron. It isn't known whether the defect can turn negative.", "At a charge of +1, it has 3 S at 2.47 Å and 1 Se at 2.58 Å, where Sn had 3 S at 2.45 Å and 1 Se at 2.56 Å.", "These energies put the crystal 26 meV per atom above its competing phases of other formulas, which is within the functional's error, so it is taken as level with them, which narrows the chemical potentials' range or fixes them.", "These further numbers aren't settled. By r²SCAN's own states, at +1, 0 and −1, (+1/0) lies 0.03 eV inside the conduction band.", "These numbers aren't settled, and are only for information. With the Fermi level at the valence-band top, the formation energy came out at 0.83 eV or less at a charge of 0. A bound isn't a run's energy, but that of the next charge with a weakly bound carrier added.", "With the Fermi level at the valence-band top, the formation energy is 1.71 eV at a charge of −1. By these runs that charge is never stable, and in a larger cell the defect may not keep it."]}, "run_times": {"this_property": ["Our DFT code, r²SCAN single point (8 atoms, 60 k-points): 6 s on 4 vCPUs (AMD EPYC).", "Our DFT code, HSE06 single point with band energies, 2 runs (8 atoms, 80 k-points): 1.7 min (bands at 5 k-points) and 2.6 min (bands at 2 k-points) on 16 vCPUs (Intel Xeon).", "Our DFT code, HSE06 single point (8 atoms, 80 k-points): 80 s on 16 vCPUs (Intel Xeon).", "Our DFT code, r²SCAN single point with band energies (8 atoms, 5×5×5 k-mesh, bands at 4 k-points): 12 s on 4 vCPUs (AMD EPYC).", "Our DFT code, r²SCAN DFPT permittivity and Born charges with their ground state (8 atoms, 48 k-points): 3.1 min on 16 vCPUs (Intel Xeon).", "Our DFT code, r²SCAN DFPT Γ-point phonons with their ground state (8 atoms, 48 k-points): 11 min on 16 vCPUs (Intel Xeon).", "pydefect, finite-size charge corrections, 10 runs: 2 s each on 4 vCPUs (AMD EPYC), summing to 20 s.", "Its runs, timed or not, include those on the perfect crystal, and any on an element, but not those behind its hull of competing phases."]}}